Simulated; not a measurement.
{"formula": "AlN", "space_group": "P6_3mc", "property": "the phonon spectrum, its stability, and the vibrational entropy and zero-point energy", "method": {"name": "harmonic phonons, starting from the crystal as relaxed in r²SCAN", "program": "dft", "settings": {"functional": "PBEsol"}, "run_in": "PBEsol", "as_run": ["The crystal was first relaxed again in that method, from 10.40 to 10.46 Å³ per atom.", "The LO–TO splitting is from Born charges and ε∞ found by perturbation theory with PBEsol."], "by_quantity": ["standard entropy: PBEsol, harmonic, at 298 K, on the crystal relaxed again in that", "heat capacity: PBEsol, harmonic, at constant volume, at 298 K, on the crystal relaxed again in that", "highest phonon at Γ without LO–TO splitting: PBEsol, harmonic, on the crystal relaxed again in that"], "in_general": "Force constants come from frozen waves, after relaxing the crystal again if the functional is another, and the LO–TO splitting from Born charges. Anharmonicity is left out, so a structure that heat keeps stable can have imaginary modes. Soft modes depend strongly on the cell, and therefore on the functional. Nine in ten simple crystals' entropies lie within 6% of measured ones (76 tests; CRC Handbook; Robie and Hemingway, 1995). The DFT code gives the forces and Born charges. Our own scripts find the force constants and frequencies at the calculated wavevectors. phonopy interpolates between them, and the scripts sum over its modes."}, "notes": ["Harmonic phonons with PBEsol, by frozen waves at 12 distinct wavevectors, interpolated by phonopy from a superlattice that is at least 12 Å across. The crystal was first relaxed again in that method, from 10.40 to 10.46 Å³ per atom. The LO–TO splitting is from Born charges and ε∞ found by perturbation theory with PBEsol.", "Dispersion: every mode's frequency in cm⁻¹ along three lines from Γ, in the reciprocal axes of the conventional cell, up to the wave that doubles the primitive cell. A point with * is interpolated. At ζ = 0 the modes have the field of a long wave along that line."], "structure": {"cell": {"a": 3.107, "c": 4.978}, "sites": [["Al", "2b", "1/3", "2/3", 0], ["N", "2b", "1/3", "2/3", 0.3816]], "relaxed_in": "r²SCAN", "starting_structure": "a measured one from the Crystallography Open Database"}, "values": {"has_no_imaginary_phonon_by_PBEsol": true, "lowest_optical_phonon_at_Γ_(negative_if_imaginary)_by_PBEsol_in_cm⁻¹": 235, "highest_phonon_at_Γ_without_the_LO_shift_by_PBEsol_in_cm⁻¹": 713, "lowest_phonon_among_the_waves_that_double_the_cell_(negative_if_imaginary)_by_PBEsol_in_cm⁻¹": 172, "most_imaginary_phonon_(negative_or_0_if_there_is_none)_by_PBEsol_in_cm⁻¹": 0, "top_of_the_phonon_spectrum_by_PBEsol_in_cm⁻¹": 895, "mean_phonon_frequency_by_PBEsol_in_cm⁻¹": 516, "ratio_of_the_lowest_phonon_gap's_upper_edge_to_its_lower_(1_if_there_is_no_gap)_by_PBEsol": 1.07, "zero-point_energy_by_PBEsol_in_meV_per_atom": 95.9, "vibrational_entropy_at_298_K_by_PBEsol_in_J/(K·mol_of_atoms)": 10.5, "harmonic_heat_capacity_at_298_K_by_PBEsol_in_J/(K·mol_of_atoms)": 15.2}, "notes_on_the_results": {"notes": ["Structure in PBEsol: {\"group\": \"P6_3mc\", \"cell\": {\"a\": 3.114, \"c\": 4.984}, \"sites\": [[\"Al\", \"2b\", \"1/3\", \"2/3\", 0], [\"N\", \"2b\", \"1/3\", \"2/3\", 0.382]]} Neighbours: Al has 4 N (3 at 1.89 and 1 at 1.90 Å) [AlN₄ tetrahedron]. N has 4 Al (3 at 1.89 and 1 at 1.90 Å). The shortest Al–Al distance is 3.07 Å.", "Stability: no mode is imaginary at the wavevectors that were calculated, and the interpolation finds none between them, though it can miss a weak instability to a uniform strain.", "At Γ the optical modes are at 235 (×2), 542, 606, 651 (×2), 662 (×2) and 713 cm⁻¹. That is without the field of a longitudinal wave, with which the highest is 895 cm⁻¹. No mode elsewhere is higher.", "On the zone's boundary, where a wave doubles the cell, the lowest mode at each point is 172 cm⁻¹ at A, 220 cm⁻¹ at M and 263 cm⁻¹ at L. The softest has 68% of its kinetic energy on Al and 32% on N, and moves the atoms mostly perpendicular to c.", "Branches, with each element's share of their kinetic energy: 6 from 0 to 564 cm⁻¹ (78% Al, 22% N); 6 from 606 to 895 cm⁻¹ (78% N, 22% Al). The gap between them is 42 cm⁻¹ wide, and the frequency of its upper edge is 1.07 times that of its lower edge.", "The mean frequency is 516 cm⁻¹. By element it is 424 for Al and 607 for N. At 298 K the root-mean-square displacement along one axis, averaged over all directions, is 0.057 Å for Al and 0.060 Å for N.", "The zero-point energy is 95.9 meV per atom, and the vibrational free energy, with it, is 84 meV per atom at 298 K, 30 at 600 K and −94 at 1000 K. At 298 K the entropy is 10.5 and the heat capacity at constant volume 15.2 J/(K·mol of atoms), which is 61% of 3R. These leave out anharmonicity and thermal expansion.", "Along (ζ, 0, 0), ζ = 0: 0 (×3), 235 (×2), 542, 606, 651 (×2), 662, 713, 895; ζ = 1/8*: 89, 91, 165, 254, 292, 526, 606, 651, 664 (×2), 711, 882; ζ = 1/4: 162, 179, 294, 312, 389, 495, 611, 651, 664, 669, 714, 846; ζ = 3/8*: 206, 259, 325, 416, 428, 511, 621, 651, 659, 665, 711, 792; ζ = 1/2: 220, 300, 335, 396, 494, 515, 630, 651, 666, 667, 720, 738.", "Along (ζ, ζ, 0), ζ = 0: as above; ζ = 1/6*: 205, 216, 324, 337, 397, 488, 613, 661, 666, 668, 711, 827; ζ = 1/4: 290, 307, 395, 397, 426, 494, 628, 642, 677, 686, 700, 760; ζ = 1/3*: 351 (×2), 355, 441, 461 (×2), 640 (×2), 690 (×2), 693, 726; ζ = 1/2: 220, 300, 335, 396, 494, 515, 630, 651, 666, 667, 720, 738.", "Along (0, 0, ζ), ζ = 0: 0 (×3), 235 (×2), 542, 651 (×2), 662 (×2), 713, 870; ζ = 1/8*: 48 (×2), 91, 231 (×2), 523, 651 (×2), 662 (×2), 726, 867; ζ = 1/4: 95 (×2), 179, 219 (×2), 476, 652 (×2), 660 (×2), 754, 856; ζ = 3/8*: 136 (×2), 200 (×2), 264, 414, 654 (×2), 658 (×2), 785, 838; ζ = 1/2: 172 (×4), 343 (×2), 656 (×4), 814 (×2)."]}, "run_times": {"this_calculation": ["PBEsol single point, 51 runs: from 1 s (4 atoms, 320 k-points) to 24 s (16 atoms, 128 k-points) on 4 vCPUs (Intel Xeon), summing to 9.3 min.", "PBEsol relaxation (4 atoms, 320 k-points, 4 steps): 3 s on 4 vCPUs (Intel Xeon).", "PBEsol single point with band energies, 2 runs (4 atoms, 320 k-points): 2 s (bands at 129 k-points) and 2 s (bands at 3 k-points) on 4 vCPUs (Intel Xeon).", "PBEsol DFPT permittivity and Born charges with their ground state (4 atoms, 320 k-points, 384-point k-mesh for the field's response in a reduced basis): 9 s on 4 vCPUs (Intel Xeon).", "phonopy, phonon spectrum and thermal properties from given force constants (4 atoms): 2 s on 4 vCPUs (Intel Xeon).", "phonopy, phonon dispersion from given force constants (4 atoms): 2 s on 4 vCPUs (Intel Xeon).", "Together these used 39 vCPU-minutes."]}}